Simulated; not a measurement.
{"formula": "MgPt5Ga", "space_group": "P4/mmm", "property": "Bader charges", "method": {"name": "r²SCAN, with Bader's analysis of the density", "program": "our DFT code", "known_error": "In our tests on over 100 crystals, our DFT code's and VASP's mean charges of an element differed by 0.01 e in the median, and by about 0.3 e at most, in perchlorates, where our DFT code's match a calculation with all the electrons."}, "notes": ["A Bader charge is not an oxidation state: in a salt it's usually smaller, and in an alloy it also counts how the atoms share the space.", "Our own script averages the atoms' charges, and gives any maximum of the density on a bond between two like atoms of a non-metal or metalloid to those atoms.", "Electrons between the atoms, as in an electride, count as an atom's unless the density has a maximum there.", "The values leave out spin–orbit coupling."], "structure": {"cell": {"a": 3.921, "c": 7.239}, "sites": [["Mg", "1a", 0, 0, 0], ["Pt", "1c", 0.5, 0.5, 0], ["Pt", "4i", 0, 0.5, 0.2757], ["Ga", "1d", 0.5, 0.5, 0.5]], "relaxed_in": "r²SCAN", "starting_structure": "a calculated one from the Alexandria database"}, "values": {"mean_charges_e": {"Mg": 1.67, "Pt": -0.51, "Ga": 0.86}, "mean_basin_volumes_Å3": {"Mg": 4.9, "Pt": 19.2, "Ga": 10.3}}, "ground_state": {"method": "r²SCAN", "program": "our DFT code", "energy_above_hull_meV_per_atom": 82, "magnetic_order": "none"}, "run_times": {"this_property": ["Our DFT code, r²SCAN single point with Bader charges (7 atoms, 810 k-points): 14 s on 4 vCPUs (AMD EPYC)."]}}